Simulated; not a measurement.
{"formula": "EuMg2Si2", "space_group": "I4/mmm", "property": "Bader charges", "method": {"name": "r²SCAN, with Bader's analysis of the density", "program": "our DFT code", "known_error": "In our tests on over 100 crystals, our DFT code's and VASP's mean charges of an element differed by 0.01 e in the median, and by about 0.3 e at most, in perchlorates, where our DFT code's match a calculation with all the electrons."}, "notes": ["A Bader charge is not an oxidation state: in a salt it's usually smaller, and in an alloy it also counts how the atoms share the space.", "Our own script averages the atoms' charges, and gives any maximum of the density on a bond between two like atoms of a non-metal or metalloid to those atoms.", "Electrons between the atoms, as in an electride, count as an atom's unless the density has a maximum there.", "The remaining notes are on the crystal's structure and ground state.", "r²SCAN puts Eu's filled 4f levels too high, which narrows the gap of a compound of divalent Eu or closes it, and its volume can be 5% too small.", "r²SCAN can choose the wrong magnetic order in a metal."], "caution": "The crystal's structure or ground state is in some doubt; see the notes after the results.", "values": {"mean_charges_e": {"Eu": 1.28, "Mg": 1.51, "Si": -2.15}, "mean_basin_volumes_Å3": {"Eu": 21.6, "Mg": 6.8, "Si": 36.1}}, "structure": {"cell": {"a": 4.375, "c": 11.231}, "sites": [["Eu", "2a", 0, 0, 0], ["Mg", "4d", 0, 0.5, 0.25], ["Si", "4e", 0, 0, 0.3937]], "relaxed_in": "r²SCAN", "starting_structure": "a calculated one from the Alexandria database"}, "ground_state": {"method": "r²SCAN", "program": "our DFT code", "energy_above_hull_meV_per_atom": 6, "magnetic_order": "ferromagnetic"}, "notes_on_the_results": {"notes": ["The remaining notes are on the crystal's structure and ground state.", "Learned potentials relaxed some other structures of this formula and put them higher, and DFT didn't calculate them, so one may still be lower."]}, "run_times": {"this_property": ["Our DFT code, r²SCAN single point with Bader charges (5 atoms, 864 k-points, spin-polarised): 45 s on 4 vCPUs (Intel Xeon)."]}}